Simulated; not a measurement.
{"series": "Atoms on a site of Ge, beside a vacancy on a site of S, in monolayer GeS", "what_changes": "what is put in", "about": "These values are gathered from the members' own records, and the series may have further members that aren't given here. A pair of members is compared in the methods that have both. The methods disagree on it if two put it in opposite orders, each by more than any stated margin, and it's otherwise too close to tell if one is within that margin. Signs are counted likewise. A percentage is null where the mean size is within the margin. Agreement between methods doesn't show that they're right.", "quantities": [{"quantity": "the neutral defect's formation energy, with every element from its own phase, in eV", "methods_and_checks": ["Plane-wave DFT, of single defects or pairs in free-standing monolayers, in cells of 72 to 252 sites at Γ, with no spin–orbit coupling. Each charge's lowest shape and spin was searched for, and charged cells are corrected to a lone defect. HSE06, r²SCAN+rVV10 and rev-vdW-DF2 are relaxed on their own lattices. The screened hybrid, whose exact exchange follows the sheet's screening, is a single point on HSE06's structure. X_Y is X on a site of Y, v a vacancy, ad an adatom and i an interstitial. The levels missed their lab check, by about 15% of the gap against 12 that were measured on substrates, and ordered those no better than chance. HSE06's type of doping was right in 24 of 26 cases. No formation energy was checked against a measurement."], "members": [{"member": "v_Ge–v_S", "note": "At the charge 0, r²SCAN+rVV10 has another shape or spin than HSE06, and rev-vdW-DF2 starts from that. At the charge 0 the same atoms were 0.6 eV lower as another defect, in HSE06, which isn't counted.", "HSE06": 2.27, "r²SCAN+rVV10": 2.3}, {"member": "Si_Ge–v_S", "HSE06": 2.09, "r²SCAN+rVV10": 2.15, "rev-vdW-DF2": 2.09}, {"member": "Sn_Ge–v_S", "HSE06": 1.45, "r²SCAN+rVV10": 1.45, "rev-vdW-DF2": 1.54}], "agreement": {"margin": 0.1, "all methods": {"on_each_member's_sign": {"agree": 3, "disagree": 0}, "on_each_pair's_order": {"agree": 3, "disagree": 0}}, "r²SCAN+rVV10 against HSE06": {"on_each_member's_sign": {"agree": 3, "disagree": 0}, "on_each_pair's_order": {"agree": 3, "disagree": 0}, "mean_difference": 0.03, "mean_absolute_difference_as_percent_of_the_mean_size": 1.5, "mean_absolute_difference_in_changes_between_members_as_percent_of_their_mean_size": 7.3}, "rev-vdW-DF2 against HSE06": {"on_each_member's_sign": {"agree": 2, "disagree": 0}, "on_each_pair's_order": {"agree": 1, "disagree": 0}, "mean_difference": 0.045, "mean_absolute_difference_as_percent_of_the_mean_size": 2.5, "mean_absolute_difference_in_changes_between_members_as_percent_of_their_mean_size": 14.1}}}, {"quantity": "the (+1/0) level, in eV above the middle of each method's own gap"}, {"quantity": "the (0/-1) level, in eV above the middle of each method's own gap"}]}